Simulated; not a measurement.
{"formula": "Mn3SiO4F2", "space_group": "Pnma", "property": "relaxed structure and formation energy", "method": {"name": "r²SCAN+U (U = 1.7 eV on Mn)", "program": "dft", "known_error": "On oxides and halides with a U in our tests, it missed measured formation enthalpies by 0.03 eV per atom and volumes by 1% on average. Its competing phases and elements may have used one too. Put on one zero, their energies agreed within 0.13 meV per atom in nine of ten, but about one magnetic run in fifty ended in another state."}, "notes": ["A learned potential took the relaxation's first steps, and DFT finished it. No distortion of lower symmetry was looked for, except any that an order of spins or orbitals brings, so the crystal may be unstable against one.", "The hull is built from a list of measured and predicted phases of these elements, in the same method. Most of those were relaxed by a learned potential and then loosely by DFT, which in a few left the potential's cell as it was.", "The energies of the metals with a U, and of O₂, F₂ and Cl₂, each have a shift that is fitted to measured formation enthalpies.", "In our tests on fluorides of Cr and Co, the method favoured the metal's higher valence by about 0.2 eV per metal atom, which bears on the energy above the hull.", "A label such as Mn1 counts that element's sites, in the structure's order.", "Our list of phases has no other structure of this formula, so none was compared.", "In our tests on oxides of divalent Mn or Ni, the gap in r²SCAN with a U was mostly too narrow, by up to 1.8 eV.", "r²SCAN+U can choose the wrong magnetic order, or give one to a crystal that really has none."], "structure": {"cell": {"a": 10.789, "b": 9.195, "c": 4.87}, "sites": [["Mn", "4c", 0.088, 0.25, 0.0062], ["Mn", "8d", 0.1375, 0.5695, 0.486], ["Si", "4c", 0.2787, 0.25, 0.4218], ["O", "4c", 0.2767, 0.25, 0.754], ["O", "4c", 0.4178, 0.25, 0.2849], ["O", "8d", 0.2091, 0.1096, 0.2794], ["F", "8d", 0.0323, 0.0831, 0.7326]], "relaxed_in": "r²SCAN+U (U = 1.7 eV on Mn)", "before_relaxation": {"source": "a calculated one from the Materials Project", "space_group": "Pnma", "cell": {"a": 10.961, "b": 9.323, "c": 4.926}, "sites": [["Mn", "4c", 0.0881, 0.25, 0.0065], ["Mn", "8d", 0.1375, 0.5701, 0.4855], ["Si", "4c", 0.2788, 0.25, 0.4214], ["O", "4c", 0.277, 0.25, 0.7534], ["O", "4c", 0.4172, 0.25, 0.2846], ["O", "8d", 0.2094, 0.1101, 0.279], ["F", "8d", 0.0322, 0.0828, 0.7316]]}}, "values": {"formation_energy_eV_per_atom": -2.674, "energy_above_hull_meV_per_atom": 0, "band_gap_eV": 3.03, "gap_is_direct": true, "least_direct_gap_eV": 3.03, "density_g_per_cm3": 4.05, "volume_Å3_per_atom": 12.08, "magnetic_order": "antiferromagnetic", "kind_of_order_is_decided_in_this_method": true, "net_moment_μB_per_formula_unit": 0.0, "dimensions_of_bonding": 3, "is_polar": false, "nearest_neighbours_Å": {"Si–O": 1.62, "Mn–O": 2.08, "Mn–F": 2.12}, "neighbours": {"Mn1": "4 O (1 at 2.10, 2 at 2.27 and 1 at 2.38 Å) and 2 F at 2.12 Å [MnO₄F₂ octahedron, uneven bonds, angles 69 to 103°]", "Mn2": "4 O at 2.08 to 2.29 Å and 2 F at 2.12 and 2.17 Å [MnO₄F₂ octahedron, angles 70 to 101°]", "Si": "4 O (1 at 1.62, 1 at 1.64 and 2 at 1.65 Å) [SiO₄ tetrahedron, angles 103 to 115°]", "O1, O2 and O3": "1 Si at 1.62 to 1.65 Å and 3 Mn at 2.08 to 2.38 Å", "F": "3 Mn (2 at 2.12 and 1 at 2.17 Å)"}, "shortest_distances_of_other_pairs_Å": {"Mn–Si": 2.84, "Mn–Mn": 3.23}, "lowest_mixture_of_other_formulas": [{"formula": "Mn2SiO4", "space_group": "Pnma", "share_of_atoms": 0.7, "formation_energy_eV_per_atom": -2.529, "structure_is_from": "the Materials Project"}, {"formula": "MnF2", "space_group": "P4_2/mnm", "share_of_atoms": 0.3, "formation_energy_eV_per_atom": -2.953, "structure_is_from": "the Materials Project"}], "energy_above_that_mixture_meV_per_atom": -18}, "notes_on_the_results": {"notes": ["Through its 4 O and 2 F, Mn1 shares edges with 2 Mn and 1 Si, and corners with 8 Mn (Mn–O/F–Mn 121 to 132°) and 2 Si. Through its 4 O and 2 F, Mn2 shares edges with 3 Mn and 1 Si, and corners with 6 Mn (Mn–O/F–Mn 117 to 132°) and 2 Si. Through its 4 O, Si shares edges with 3 Mn, and corners with 6 Mn.", "The formation energy is relative to Mn's fitted energy, diamond Si, O₂'s fitted energy and F₂'s fitted energy.", "The relaxed crystal is itself among the listed phases, one from the Materials Project, and the Materials Project or the COD lists a sample in its space group.", "Occupations of the d shells' natural orbitals, out of 1 for each spin, with U = 1.7 eV on Mn: Mn1, majority 1.00 × 3, 0.99 × 2 and minority 0.08, 0.07, 0.03 × 2, 0.02; Mn2, majority 1.00 × 3, 0.99 × 2 and minority 0.09, 0.07, 0.03, 0.02 × 2.", "The band gap is direct, at Γ."]}, "run_times": {"relaxation_and_ground_state": ["r²SCAN+U single point, 59 runs (spin-polarised): from 8 s (40 atoms, 24 k-points, light settings) to 38 s (40 atoms, 84 k-points) on 16 vCPUs (AMD EPYC), summing to 18 min.", "r²SCAN+U relaxation, 2 runs (40 atoms, spin-polarised, 5 steps): 24 s (24 k-points) and 61 s (84 k-points) on 16 vCPUs (AMD EPYC).", "r²SCAN+U single point with band energies, 2 runs (40 atoms, 84 k-points, spin-polarised): 41 s (bands at 5 k-points) and 79 s (bands at 74 k-points) on 16 vCPUs (AMD EPYC).", "Together these used 5.6 vCPU-hours."]}}